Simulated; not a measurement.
{"formula": "BaMn2P2", "space_group": "I4/mmm", "property": "relaxed structure and ground state", "method": {"name": "PBEsol", "program": "dft", "in_general": "The crystal is relaxed with density functional theory in a plane-wave PAW code, using PBEsol, a GGA functional, with spin. DFT starts from a learned potential's guess (PET-MAD or PET-OMat) where that lies near the starting structure, and from the starting structure too where the guess goes far. A few collinear magnetic orders are tried wherever a moment survives, and the relaxation keeps the starting symmetry unless such an order lowers it. All this is at 0 K, for perfectly ordered crystals, without zero-point energy, spin–orbit coupling, a Hubbard U or long-range dispersion forces."}, "values": {"volume_Å3_per_atom": 17.74, "density_g_per_cm3": 5.79, "formation_energy_eV_per_atom": -0.811, "band_gap_eV": 0.0, "magnetic_order": "ferromagnetic", "net_spin_moment_μB_per_formula_unit": 2.71, "largest_atomic_spin_moment_μB": 1.36}, "structure": {"cell": {"a": 3.75, "c": 12.614}, "sites": [["Ba", "2a", 0, 0, 0], ["Mn", "4d", 0, 0.5, 0.25], ["P", "4e", 0, 0, 0.348]], "relaxed_in": "PBEsol", "starting_structure": "a measured one from the Crystallography Open Database", "before_relaxation": {"space_group": "I4/mmm", "cell": {"a": 4.037, "c": 13.061}, "sites": [["Ba", "2a", 0, 0, 0], ["Mn", "4d", 0, 0.5, 0.25], ["P", "4e", 0, 0, 0.357]]}}, "measured": ["The calculation began from the structure of COD 7221162 (Zeitschrift fuer Naturforschung, Teil B. Anorganische Chemie, Organische Chemie (33,1978-41,1986) 35 141 1980)."], "notes_on_the_results": {"notes": ["Relaxed BaMn₂P₂: space group I4/mmm, 5 atoms in the primitive cell, 17.74 Å³ per atom, 5.79 g/cm³", "Neighbours: Ba has 8 P at 3.27 Å [BaP₈ cube]. Mn has 4 P at 2.25 Å and 4 Mn at 2.65 Å [MnP₄ tetrahedron]. P has 4 Mn at 2.25 Å and 4 Ba at 3.27 Å. The shortest Ba–Mn distance is 3.67 Å and Ba–Ba 3.75 Å.", "Formation energy: −0.811 eV per atom, from bcc Ba (space group Im-3m), α-Mn (space group I-43m, taken as ferrimagnetic, unlike the real metal) and black P (space group Cmce; measured enthalpies usually start from red P or else from white P, which lies higher).", "Magnetism: ferromagnetic, with a net moment of 2.71 μB per formula unit (μ₀M = 0.356 T). The moments within atomic spheres, whose radii are about 0.4 of each atom's shortest bond and so grow with it, are Ba −0.04, Mn 1.36, P −0.05 μB.", "This is the lowest state found from 20 collinear starts. On the structure relaxed from parallel spins, rougher runs with fewer k-points give the states these energies in meV per Mn, by the share of Mn–Mn pairs that are opposed: parallel, 0; none at 2.65 Å and all at 6.31 Å, +13.3; 1/4 at 2.65 Å and none at 6.31 Å, +41; half at 2.65 Å and half at 6.31 Å, +43; all at 2.65 Å and none at 6.31 Å, +111. With the full k-points, and relaxed only where that promised a gain, the best other state lies 11.9 meV per Mn higher. The list leaves out further states, from +107 up.", "Band gap (PBEsol): none, so it is a metal. The density of states at the Fermi level, averaged over about 0.1 eV, is 0.55 per eV per atom. Its spin polarisation is 36%, in favour of the minority spin."]}, "run_times": {"this_calculation": ["The learned potential PET-OMat, first guess at the structure, which DFT may not use (5 atoms): 7 s on 4 vCPUs (AMD EPYC).", "PBEsol single point, 25 runs: from 4 s (5 atoms, 100 k-points, spin-polarised) to 10 s (5 atoms, 972 k-points, spin-polarised) on 4 vCPUs (AMD EPYC), summing to 2.2 min.", "PBEsol single point, 3 runs (spin-polarised, light settings): from 5 s (10 atoms, 288 k-points) to 8 s (20 atoms, 128 k-points) on 16 vCPUs (AMD EPYC), summing to 21 s.", "PBEsol relaxation, 2 runs (5 atoms, 400 k-points, spin-polarised): 8 s (5 steps) and 10 s (6 steps) on 4 vCPUs (AMD EPYC).", "PBEsol single point, 2 runs (5 atoms, 400 k-points, spin-polarised, light settings): 7 to 28 s each on 4 vCPUs (AMD EPYC).", "PBEsol single point with band energies (5 atoms, 1,024 k-points, bands at 223 k-points, spin-polarised): 14 s on 4 vCPUs (AMD EPYC).", "Together these used 19 vCPU-minutes."]}}